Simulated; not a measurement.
{"formula": "C11H8N2S", "space_group": "P2_1", "property": "Bader charges", "method": {"name": "r²SCAN+rVV10, with Bader's analysis of the density", "program": "our DFT code", "known_error": "In our tests on over 100 crystals, our DFT code's and VASP's mean charges of an element differed by 0.01 e in the median, and by about 0.3 e at most, in perchlorates, where our DFT code's match a calculation with all the electrons."}, "notes": ["Sites are numbered by element in the order of the structure's list, and are given only where an element's atoms differ by 0.05 e or more.", "A Bader charge is not an oxidation state: in a salt it's usually smaller, and in an alloy it also counts how the atoms share the space.", "Our own script averages the atoms' charges, and gives any maximum of the density on a bond between two like atoms of a non-metal or metalloid to those atoms.", "The remaining notes are on the crystal's structure and ground state.", "In a crystal of molecules, the gap in r²SCAN+rVV10 was typically 35 to 45% narrower than by G₀W₀ in our tests."], "structure": {"cell": {"a": 6.413, "b": 7.045, "c": 10.271, "beta": 105.92}, "sites": [["C", "2a", 0.0027, 0, 0.0021], ["C", "2a", 0.0059, 0.9775, 0.698], ["C", "2a", 0.0449, 0.9829, 0.1411], ["C", "2a", 0.1647, 0.9386, 0.9452], ["C", "2a", 0.2084, 0.4303, 0.3247], ["C", "2a", 0.2213, 0.6106, 0.5159], ["C", "2a", 0.2429, 0.9092, 0.2214], ["C", "2a", 0.338, 0.5083, 0.447], ["C", "2a", 0.366, 0.8678, 0.0239], ["C", "2a", 0.4052, 0.8531, 0.1648], ["C", "2a", 0.4827, 0.827, 0.928], ["H", "2a", 0.0774, 0.5273, 0.8102], ["H", "2a", 0.1481, 0.5583, 0.0596], ["H", "2a", 0.27, 0.343, 0.2571], ["H", "2a", 0.2659, 0.8949, 0.3293], ["H", "2a", 0.2786, 0.682, 0.6125], ["H", "2a", 0.3559, 0.2694, 0.0544], ["H", "2a", 0.4424, 0.298, 0.7724], ["H", "2a", 0.5116, 0.4882, 0.4823], ["N", "2a", 0.1729, 0.9345, 0.8131], ["N", "2a", 0.3676, 0.8664, 0.8034], ["S", "2a", 0.0491, 0.1177, 0.5697]], "relaxed_in": "r²SCAN+rVV10", "starting_structure": "a measured one from the Crystallography Open Database"}, "values": {"mean_charges_e": {"C": 0.07, "H": 0.09, "N": -0.84, "S": 0.27}, "charges_of_unlike_sites_e": {"C1": -0.01, "C2": 0.21, "C3": -0.04, "C4": 0.37, "C5": 0.02, "C6": -0.29, "C7": -0.03, "C8": 0.01, "C9": -0.02, "C10": -0.02, "C11": 0.53, "H1": 0.06, "H2": 0.09, "H3": 0.09, "H4": 0.06, "H5": 0.15, "H6": 0.1, "H7": 0.07, "H8": 0.08, "N1": -0.95, "N2": -0.74}, "mean_basin_volumes_Å3": {"C": 10.9, "H": 6.4, "N": 12.9, "S": 26.2}}, "ground_state": {"method": "r²SCAN+rVV10", "program": "our DFT code", "energy_above_hull_meV_per_atom": 269, "magnetic_order": "none"}, "notes_on_the_results": {"notes": ["The remaining notes are on the crystal's structure and ground state.", "Its volume ends 5% smaller than in the measured structure from which it began. The calculation leaves out thermal and zero-point expansion."]}, "run_times": {"this_property": ["Our DFT code, r²SCAN+rVV10 single point with Bader charges (44 atoms, 90 k-points): 28 s on 16 vCPUs (AMD EPYC)."]}}